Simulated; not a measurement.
{"formula": "CaF2", "space_group": "Fm-3m", "property": "electronic permittivity and Born charges", "method": {"name": "HSE06 perturbation theory, with the ions held, on the structure from r²SCAN", "program": "dft", "known_error": "In our tests of HSE06 on 19 crystals without moments, the electronic permittivity was typically 2% from the measured one, and at worst 35% too low."}, "notes": ["The indices and the reflectance, at normal incidence, hold well below the gap and above the vibrations, and the polarisability is by Clausius and Mossotti's relation.", "The structure's stability wasn't tested in HSE06.", "The remaining notes are on the crystal's structure and ground state.", "The gap of a halide in r²SCAN is typically 25 to 35% too narrow, by our tests."], "caution": "The crystal's structure or ground state is in some doubt; see the notes after the results.", "values": {"electronic_permittivity": 2.11, "refractive_index": 1.45, "principal_refractive_indices": [1.454, 1.454, 1.454], "birefringence": 0.0, "reflectance_below_the_gap": 0.034, "electronic_polarisability_Å3_per_formula_unit": 2.6, "electronic_permittivity_tensor": [[2.11, 0, 0], [0, 2.11, 0], [0, 0, 2.11]], "born_charges_e": [{"site": "Ca", "mean": 2.33}, {"site": "F", "mean": -1.17}]}, "measured": ["The measured electronic permittivity is 2.05, at 300 K, by infrared reflectivity, on a single crystal (Aleshchenko et al., arXiv:2012.01962, 2020).", "The measured refractive index is 1.429, for light of 1 μm, at 295 K, by minimum-deviation refractometry, on a single crystal (Leviton et al., arXiv:0805.0096, 2008).", "An index that is measured with visible or near-infrared light lies above its long-wavelength limit, and the more so the nearer the light is to the gap.", "Measured: electronic permittivity 2.05.", "Measured: electronic permittivity 2.05 (fluorite, 300 K, FT-IR reflectivity and transmittance with Lorentz fit).", "Measured: electronic permittivity 2.06.", "Measured: refractive index 1.42 (fluorite, polycrystal, at 2000 nm).", "Measured: refractive index 1.431 (at 800 nm).", "Measured: refractive index 1.43 (typical value).", "Measured on CaF2 (Fm-3m): size of the birefringence 0.0025 (evaporated film, from columnar microstructure, optic axis normal to film)."], "structure": {"cell": {"a": 5.439}, "sites": [["Ca", "4a", 0, 0, 0], ["F", "8c", 0.25, 0.25, 0.25]], "relaxed_in": "r²SCAN", "starting_structure": "a measured one from the Crystallography Open Database"}, "ground_state": {"method": "r²SCAN", "program": "dft", "energy_above_hull_meV_per_atom": 0, "magnetic_order": "none"}, "notes_on_the_results": {"notes": ["The remaining notes are on the crystal's structure and ground state.", "Only estimates put some other structures of this formula higher, so one may still be lower. They rest partly on a stored DFT result in the DFT code's r²SCAN+rVV10, shifted by a fit to the scale of the DFT code's r²SCAN, and partly on a structure that a learned potential relaxed, and DFT didn't."]}, "run_times": {"this_property": ["HSE06 single point (3 atoms, 4×4×4 k-mesh): 2 s on 16 vCPUs (Intel Xeon).", "HSE06 DFPT permittivity and Born charges with their ground state (3 atoms, 4×4×4 k-mesh): 9 s on 16 vCPUs (Intel Xeon).", "Together these used 2.9 vCPU-minutes."]}}